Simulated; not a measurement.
{"formula": "Ca7RuN6", "space_group": "Pbcn", "property": "spin–orbit splittings at the band edges", "method": {"name": "r²SCAN with spin–orbit coupling", "program": "dft", "known_error": "In our tests on 11 semiconductors with no atom heavier than tellurium, r²SCAN's split-off energies were typically 5% under the measured ones (in Carrier and Wei, arXiv:cond-mat/0403409), while its gaps are usually too narrow, and its spin splittings have had only one test against measurement (Sakano et al., arXiv:1205.3005)."}, "notes": ["The bands, and so the gap, were made self-consistent with spin–orbit coupling, with no atom moved.", "The crystal has an inversion, which with time reversal keeps every level twofold, so no band's spins are split.", "Coordinates of k are in the reciprocal axes of the conventional cell."], "caution": "The crystal's structure or ground state is in some doubt; see the notes after the results.", "values": {"r²SCAN_gap_without_the_coupling_eV": 0.48, "r²SCAN_gap_with_the_coupling_eV": 0.49, "valence_top_at": "Γ", "conduction_bottom_at": "near k = (0.42, 0, 0)", "valence_spin_splitting_meV": 0, "valence_spin_splitting_coefficient_α_eV_Å": 0, "conduction_spin_splitting_meV": 0, "conduction_spin_splitting_coefficient_α_eV_Å": 0}, "structure": {"cell": {"a": 10.9, "b": 6.195, "c": 13.232}, "sites": [["Ca", "4c", 0, 0.0639, 0.25], ["Ca", "8d", 0.0379, 0.2282, 0.5209], ["Ca", "8d", 0.2061, 0.398, 0.1119], ["Ca", "8d", 0.2253, 0.3661, 0.8709], ["Ru", "4c", 0, 0.5748, 0.25], ["N", "8d", 0.0376, 0.3966, 0.3638], ["N", "8d", 0.134, 0.2416, 0.7042], ["N", "8d", 0.1673, 0.0958, 0.9895]], "relaxed_in": "r²SCAN", "starting_structure": "a calculated one from the Materials Project"}, "ground_state": {"method": "r²SCAN", "program": "dft", "energy_above_hull_meV_per_atom": 100, "magnetic_order": "none"}, "notes_on_the_results": {"notes": ["Without the coupling, neither edge is a threefold level that lies clear of the other bands, so no split-off energy is given.", "The remaining notes are on the crystal's structure and ground state.", "In r²SCAN, a gap as narrow as this crystal's is often half the real one, or less."]}, "run_times": {"this_property": ["r²SCAN+SOC single point with band energies (56 atoms, 24 k-points, with a search for the band edges over many further k-points): 88 s on 16 vCPUs (Intel Xeon)."]}}